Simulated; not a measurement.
{"step": "Al(N(CH3)2)2(dmap)* → Al(N(CH3)2)(dmap)* + N(CH3)2*", "abbreviations": {"dmap": "1-dimethylamino-2-propoxide, C5H12NO"}, "face": "NiAl(110)", "about": "Part of a network of reactions for the thermal atomic layer deposition of NiAl on itself. The slab was cut from the crystal at rev-vdW-DF2's lattice (a = 2.881 Å), and is 6.2 Å thick, with its lowest 50% of atoms held and Al and Ni outermost. In rev-vdW-DF2 it had the lowest surface energy of 8 endings of 5 low-index faces that aren't polar, each in its smallest cell, at chemical potentials midway between those of the film's equilibria with its two neighbouring solids. In rev-vdW-DF2's tests of this slab with Cl, CO and an adatom, a finer k-mesh than the energies' moved an energy of adsorption by up to 0.02 eV (1.2%), a wider cell (where the site was the same) by 0.01 eV (1.1%), and more held layers by 0.04 eV (2.9%), where the percentages are of those energies' mean size.", "method": "Plane-wave PAW DFT in our DFT code. rev-vdW-DF2 made the structures and vibrations, from starts that learned potentials proposed, and r²SCAN+rVV10, optB88-vdW and RPBE are single points on those structures. optB88-vdW is close kin to rev-vdW-DF2, so their agreement shows little, and RPBE has no dispersion, so it binds large fragments too weakly. A star marks what is adsorbed. Each fragment is alone in its cell on a clean face, where a film that grows is crowded and rough. Energies are electronic, with no zero-point energy unless they say so. The slab is Al56Ni56, with its lowest 56 atoms held, in a cell of 1.64 nm² by 25 Å, with a dipole correction. Its k-mesh is 2×2 shifted for structures and 3×3 for energies, which are extrapolated from a Gaussian smearing of 0.2 eV. Each energy had a search for lower electronic states. rev-vdW-DF2's also tested for a magnet, and the other methods have spin only where it found one. Wavenumbers are with the slab held still, so by the reduced mass the stretch of a bond to one of its atoms is too low, by up to about half where that atom is much the lighter. Reactants and products are each at their lowest found, and apart, from runs that aren't among those timed here. Free molecules and solids were relaxed in rev-vdW-DF2 too, in cells and meshes of their own, and each method has one cutoff for them and the slab. Atoms count as bonded within 1.22 times the sum of their covalent radii plus 0.1 Å, and hollows of different stacking aren't told apart.", "search": "The learned potential PET-MAD began 18 scans and 40 guesses with the bonds half made, and refined the lowest, which it also tried at 24 other places. Another learned potential climbed from 32 copies of the lowest tops. DFT tried 2 of the lowest paths, and a lower one may exist. Moves between sites and conformers are taken to be faster than the step. One calculator jumped between all these structures, which is the likely cause of any warning on its trajectory's energy.", "known_errors": ["Against 15 barriers of small molecules on Ru, Rh, Ir and NiAl, derived from measurements (three are those of functionals that match molecular beams, one of them RPBE), the mean absolute error was 0.41 eV (46% of the mean size) in rev-vdW-DF2, 0.50 (55%) in r²SCAN+rVV10, 0.35 (39%) in optB88-vdW and 0.16 (18%) in RPBE. On average rev-vdW-DF2 put the 7 from the gas 0.56 eV (77%) too low, the 5 splittings on the surface 0.29 eV (31%) too low and the 3 recombinations 0.28 eV (22%) too high. In rev-vdW-DF2, 29 differences between them of over 0.2 eV (0.87 on average) were 58% off, and 86% had the right sign. So rev-vdW-DF2 missed our pass mark (0.2 eV and 25%, with differences under 50% off and 85% right in sign). RPBE met it. Trends between faces are barely tested. No measured case had a halogen, a precursor or a large ligand, or was on Mo or a silicide.", "In all 26 whole reactions that were checked against tabulated enthalpies (of metal halides, carbonyls and RuO₄), all four methods put the way from the gaseous precursor to the film too far uphill, by a mean 1.6 to 1.9 eV a molecule (47% to 57% of the mean size). Their spread doesn't show this error, and how it's shared among the steps is unknown.", "A random 162 steps were searched again on PET-MAD alone, about three times as hard and from another seed. In rev-vdW-DF2 its top was over 0.1 eV lower (about 14% of a typical barrier) in 24, and that much higher in 11. Only 10 of the lower ones were converged saddles that lead to the products, and those were at most 0.5 eV lower.", "As a test of the program alone, VASP made r²SCAN+rVV10 single points on the same structures for 1099 steps of smaller fragments without spin. Its barriers differed from our DFT code's by a mean 0.004 eV (0.6% of their mean size), and by at most 0.03."], "outcome": "The top is a saddle that was converged on DFT's forces, with a negative curvature along its mode. DFT relaxations from its two sides gave the structures before and after it. Those could stop at 0.05 eV/Å, so either may be a shelf and no true minimum.", "top_above_the_reactants_eV": {"rev-vdW-DF2": 0.51, "r²SCAN+rVV10": 0.48, "optB88-vdW": 0.52, "RPBE": 0.61, "range": "0.13 eV, 25% of their mean size (0.04 eV without RPBE)"}, "top_above_the_free_molecule_eV": {"rev-vdW-DF2": -2.01, "r²SCAN+rVV10": -2.19, "optB88-vdW": -2.15, "RPBE": 0.36, "range": "2.55 eV, 152% of their mean size (0.18 eV without RPBE)", "signs": "differ, but only by RPBE's"}, "reaction_energy_eV": {"rev-vdW-DF2": 0.14, "r²SCAN+rVV10": 0.08, "optB88-vdW": 0.2, "RPBE": -0.04, "range": "0.24 eV, 209% of their mean size (0.12 eV without RPBE)", "signs": "differ, but only by RPBE's"}, "rates": {"about": "By transition-state theory, at kT/h over the highest in free energy of the top and the two sides, with no tunnelling, diffusion or count of equivalent paths. Where two fragments meet, a constant is per site, and is to be multiplied by both coverages. The adsorbate's atoms vibrate harmonically on a rigid slab, with imaginary modes and those under 50 cm⁻¹ raised to that, which understates the entropy of what is loosely bound.", "°C": [200, 300, 400], "forward": {"rev-vdW-DF2_zero_point_change_to_the_top_eV": 0.02, "rev-vdW-DF2_prefactor_over_the_top_at_300_°C_per_s": "1.6e+12", "log10_rate_constant_per_s": {"rev-vdW-DF2": [6.6, 7.5, 8.2], "r²SCAN+rVV10": [6.8, 7.8, 8.4], "optB88-vdW": [6.4, 7.4, 8.1], "RPBE": [5.5, 6.7, 7.5], "range": [1.3, 1.1, 0.9], "range_without_RPBE": [0.4, 0.4, 0.3]}}, "backward": {"rev-vdW-DF2_zero_point_change_to_the_top_eV": 0.03, "rev-vdW-DF2_prefactor_over_the_top_at_300_°C_per_s": "4.6e+11", "log10_rate_constant_per_s": {"rev-vdW-DF2": [7.4, 8.2, 8.7], "r²SCAN+rVV10": [7.0, 7.8, 8.4], "optB88-vdW": [8.0, 8.6, 9.0], "RPBE": [4.5, 5.7, 6.6], "range": [3.5, 2.9, 2.4], "range_without_RPBE": [1.0, 0.8, 0.6]}}, "from_the_gas": {"about": "Of an ideal gas that is trapped at every collision, and then either leaves or takes this step, on 15 sites a nm².", "collisions_per_site_and_s_at_10_Pa": [5500.0, 5000.0, 4600.0], "log10_chance_per_collision": {"rev-vdW-DF2": [0.0, 0.0, 0.0], "r²SCAN+rVV10": [0.0, 0.0, 0.0], "optB88-vdW": [0.0, 0.0, 0.0], "RPBE": [-13.9, -13.0, -12.3], "range": [13.9, 13.0, 12.3], "range_without_RPBE": [0.0, 0.0, 0.0]}}}, "in_rev-vdW-DF2": {"apart": {"Al(N(CH3)2)2(dmap)*": "Al to 2 Al and 1 Ni; N to 1 Al (×3)", "Al(N(CH3)2)(dmap)*": "Al to 2 Al and 1 Ni; O to 1 Al; N to 1 Al", "N(CH3)2*": "N to 2 Al"}, "along_the_path": {"before": {"eV_against_the_top_on_the_structures_mesh": -0.04, "parting_Al1–N34_Å": 2.2, "bonded": "Al to 3 Al and 1 Ni; O to 1 Al; N to 1 Al (×2)"}, "top": {"eV_against_the_top_on_the_structures_mesh": 0.0, "parting_Al1–N34_Å": 2.66, "bonded": "Al to 2 Al and 1 Ni; O to 1 Al; N to 1 Al (×2)"}, "after": {"eV_against_the_top_on_the_structures_mesh": -0.06, "parting_Al1–N34_Å": 3.43, "bonded": "Al to 2 Al and 1 Ni; O to 1 Al; N to 1 Al (×2)"}}, "at_the_top": {"bonds_to_the_slab_Å": {"Al1–Ni(s)": [2.35], "Al1–Al(s)": [2.86, 3.02], "O8–Al(s)": [1.89], "N25–Al(s)": [2.15], "N34–Al(s)": [1.99]}, "own_bonds_Å": {"C2–C6": 1.52, "Al1–O8": 1.94, "C6–O8": 1.44, "C6–C9": 1.52, "Al1–N12": 2.11, "C9–N12": 1.49, "N12–C13": 1.49, "N12–C17": 1.48, "Al1–N25": 1.97, "C21–N25": 1.48, "N25–C26": 1.47, "C30–N34": 1.47, "N34–C35": 1.47}, "bader_charge_e": -0.51, "bader_charges_e": {"Al1": 2.14, "C2": 0.01, "C6": 0.49, "O8": -1.41, "C9": 0.28, "N12": -1.11, "C13": 0.26, "C17": 0.3, "C21": 0.29, "N25": -1.45, "C26": 0.29, "C30": 0.3, "N34": -1.33, "C35": 0.29}, "work_function_eV": {"clean": 4.87, "with_it": 3.18}, "d_band_centre_of_the_bonded_atoms_when_clean_eV": -1.54, "largest_move_of_a_slab_atom_Å": 0.43, "wavenumbers_cm-1": "48i 55 67 81 91 117 132 150 154 165 174 184 194 204 215 226 233 235 241 248 258 264 293 299 314 332 344 369 372 382 407 430 439 475 490 496 512 524 600 819 851 873 898 909 925 973 1000 1012 1021 1054 1067 1068 1075 1079 1083 1101 1115 1121 1132 1165 1171 1181 1201 1224 1264 1298 1327 1354 1362 1377 1378 1389 1398 1403 1408 1413 1419 1422 1424 1429 1431 1434 1437 1440 1444 1447 1454 1457 1459 1466 2849 2860 2868 2869 2874 2884 2897 2918 2924 2926 2928 2933 2934 2961 2984 2997 3002 3008 3012 3017 3022 3042 3091 3102", "structure_Å": "Al1 0.00 0.00 2.10; C2 -0.48 -4.00 3.29; H3 0.59 -3.99 3.54; H4 -0.61 -4.62 2.39; H5 -1.04 -4.48 4.11; C6 -1.02 -2.60 3.06; H7 -2.10 -2.67 2.81; O8 -0.36 -1.90 1.99; C9 -0.80 -1.72 4.28; H10 -1.48 -2.01 5.11; H11 0.24 -1.83 4.62; N12 -1.01 -0.28 3.94; C13 -2.47 -0.05 3.77; H14 -2.85 -0.61 2.90; H15 -3.01 -0.40 4.68; H16 -2.67 1.01 3.62; C17 -0.48 0.55 5.04; H18 -0.61 1.60 4.80; H19 0.59 0.33 5.17; H20 -1.01 0.32 5.98; C21 2.40 -1.55 3.06; H22 1.87 -2.44 2.69; H23 2.29 -1.48 4.16; H24 3.48 -1.69 2.84; N25 1.92 -0.33 2.38; C26 2.75 0.79 2.88; H27 3.82 0.55 2.78; H28 2.54 1.00 3.95; H29 2.56 1.69 2.29; C30 0.70 3.45 3.09; H31 0.47 4.53 2.99; H32 0.74 3.23 4.18; H33 1.70 3.29 2.67; N34 -0.31 2.62 2.41; C35 -1.61 3.11 2.91; H36 -2.45 2.59 2.41; H37 -1.71 3.00 4.00; H38 -1.74 4.19 2.69; Al(s) -0.29 -2.26 0.13; Al(s) 2.12 -0.54 0.25; Ni(s) -0.27 0.32 -0.21; Al(s) -0.25 2.72 0.43"}}, "notes": ["Whatever has over nine atoms other than H is in a wider cell than the rest. Each energy is taken against its own cell's clean slab.", "No barrier was sought between the gas and its adsorbed state."], "run_times": ["a search for a fragment's poses with the learned potential PET-MAD (150 atoms): 1,459 s on 16 vCPUs (Intel Xeon).", "a search for a step's saddles with the learned potential PET-MAD (150 atoms): 1,907 s on 16 vCPUs (Intel Xeon).", "rev-vdW-DF2 search for a saddle and its ends in our DFT code, with the learned potential PET-MAD choosing the steps (150 atoms): 855 s on 16 vCPUs (AMD EPYC).", "rev-vdW-DF2 relaxation of a slab in our DFT code (112 atoms): 39 s on 16 vCPUs (AMD EPYC).", "rev-vdW-DF2 single point on a slab in our DFT code, with a search for lower electronic states, 3 runs (112 to 150 atoms): 30 to 436 s each on 16 vCPUs (AMD EPYC).", "r²SCAN+rVV10 single point on a slab in our DFT code, with a search for lower electronic states, 2 runs (112 to 150 atoms): 181 to 269 s each on 16 vCPUs (AMD EPYC).", "optB88-vdW single point on a slab in our DFT code, with a search for lower electronic states, 2 runs (112 to 150 atoms): 49 to 75 s each on 16 vCPUs (AMD EPYC).", "RPBE single point on a slab in our DFT code, with a search for lower electronic states, 2 runs (112 to 150 atoms): 39 to 94 s each on 16 vCPUs (AMD EPYC, Intel Xeon).", "searches for saddles and their ends with a learned potential, and not DFT (150 atoms): 17 s on one shared H100.", "rev-vdW-DF2 force constants of an adsorbate by finite differences in our DFT code, 7 runs (150 atoms): 907 to 1,941 s each on 16 vCPUs (AMD EPYC)."]}